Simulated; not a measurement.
{"formula": "Cu2MgSiS4", "space_group": "Pmn2_1", "property": "an insulator's quasiparticle gap, as photoemission measures it", "method": {"name": "G₀W₀, starting from the crystal as relaxed in r²SCAN", "program": "dft", "settings": {"start": "PBE"}, "as_run": ["G₀W₀ from PBE, by the DFT code, on the structure that r²SCAN relaxed in the DFT code, with the screening's full dependence on frequency and without spin–orbit coupling or phonons."], "by_quantity": ["band gap, least direct gap: G₀W₀ from PBE"], "in_general": "One step of many-body perturbation theory corrects a starting functional's band edges for screened exchange and correlation. Excitons, phonons and spin–orbit coupling, which usually lower absorption edges, are left out. Started from r²SCAN it averaged 0.1 eV above 24 simple solids' measured gaps, and started from HSE06 0.3, scattering by 0.2. Those tests extrapolated the basis, where this calculation takes the DFT code's correction for it, and their errors needn't hold where compact d or f levels form a band edge. The DFT code calculates the quasiparticle levels. Our own scripts extrapolate them in k-points, apply the DFT code's correction for the incomplete basis, interpolate the corrections onto the crystal's denser bands, and for heavy atoms may estimate spin–orbit coupling from its effect in r²SCAN.", "caveats": ["One step of GW depends on its start. From PBE it usually leaves gaps too narrow, most with shallow filled d levels, or where it more than doubles PBE's gap."]}, "notes": ["G₀W₀ from PBE, by the DFT code, on the structure that r²SCAN relaxed in the DFT code, with the screening's full dependence on frequency and without spin–orbit coupling or phonons."], "caution": "Some of these results are doubtful; see the notes after them.", "values": {"band_gap_by_G₀W₀_from_PBE_in_eV": 3.16, "least_direct_gap_by_G₀W₀_from_PBE_in_eV": 3.16, "excess_of_the_least_direct_gap_over_the_band_gap_by_G₀W₀_from_PBE_in_eV": 0}, "structure": {"cell": {"a": 7.543, "b": 6.406, "c": 6.17}, "sites": [["Cu", "4b", 0.2479, 0.1766, 0], ["Mg", "2a", 0, 0.3439, 0.4897], ["Si", "2a", 0, 0.678, 0.9919], ["S", "2a", 0, 0.3587, 0.889], ["S", "2a", 0, 0.6953, 0.3389], ["S", "4b", 0.2284, 0.8379, 0.8691]], "relaxed_in": "r²SCAN", "starting_structure": "a measured one from the Crystallography Open Database"}, "notes_on_the_results": {"notes": ["Band gap by G₀W₀: 3.16 eV, direct, at Γ.", "In PBE, G₀W₀'s two edge states lie 1.76 eV apart. With bare exact exchange in place of PBE's exchange and correlation they would lie 11.9 eV apart, so screening takes back 8.8 eV. The quasiparticles' weights Z are 0.71 at the top and 0.79 at the bottom.", "Convergence: 16 k-points, with the screening and the empty bands cut off at 100 eV, give an unconverged 2.64 eV between the final edge states. Extrapolating the mesh, from 8 and 16 points, changes that by +0.03 eV. The DFT code's own correction for the incomplete basis, taken from two further runs on that finer mesh, one without it and one with it and with the program's own choice of bands and screening cutoff, changes those states' separation by +0.49 eV. The numerical error is about ±0.25 eV, mostly from the basis. That error's share from the basis isn't measured for this crystal, but is taken as 40% of the correction, and at least 0.25 eV.", "The compact d levels of Cu converge very slowly with the basis in GW, so where they form a band edge, the gap rests on the DFT code's correction for that basis, and may be off by a few tenths of an eV. Spin–orbit coupling changes r²SCAN's gap by under 0.02 eV."], "on_the_method": {"caveats": ["The compact d levels of Cu converge very slowly with the basis in GW, so where they form a band edge, the gap rests on the DFT code's correction for that basis, and may be off by a few tenths of an eV.", "The numerical error is about ±0.25 eV, mostly from the basis. That error's share from the basis isn't measured for this crystal, but is taken as 40% of the correction, and at least 0.25 eV."], "uncertainty_of_the_calculation": {"band gap": "0.25 eV"}}}, "run_times": {"this_calculation": ["G₀W₀@PBE quasiparticle energies with their ground state (16 atoms, 8 k-points, 753 bands, 100 eV screening cutoff): 5.4 min on 4 vCPUs (Intel Xeon).", "G₀W₀@PBE quasiparticle energies with their ground state (16 atoms, 16 k-points, 753 bands, 100 eV screening cutoff): 5.3 min on 16 vCPUs (AMD EPYC).", "G₀W₀@PBE quasiparticle energies without the basis correction, with their ground state (16 atoms, 16 k-points, 753 bands, 100 eV screening cutoff): 5.5 min on 4 vCPUs (Intel Xeon).", "G₀W₀@PBE quasiparticle energies with the basis correction, with their ground state (16 atoms, 16 k-points, 470 bands, 101 eV screening cutoff): 4.7 min on 4 vCPUs (Intel Xeon).", "r²SCAN single point with band energies (16 atoms, 36 k-points, bands at 2 k-points): 8 s on 4 vCPUs (AMD EPYC).", "r²SCAN+SOC single point with band energies (16 atoms, 36 k-points, with a search for the band edges over many further k-points): 15 s on 16 vCPUs (AMD EPYC).", "Together these used 2.5 vCPU-hours."]}}